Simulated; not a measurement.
{"formula": "K2UBr4Cl2", "space_group": "C2/m", "property": "refractive index and optical absorption", "method": {"name": "r²SCAN+U by independent particles, moved to HSE06's gap, without excitons, local fields, phonons or spin–orbit coupling", "program": "dft", "known_error": "We have no test on magnets, and in our tests on 54 other crystals with direct gaps over 1.2 eV, it missed the refractive index measured below the gap by 3% on average."}, "notes": ["In a magnet one shift for all transitions is crude, and those within an ion's own shell, which colour many such crystals, are missing. With uranium, spin–orbit coupling could lower the edge by anything from almost nothing to about 1.2 eV, and no value from this spectrum is corrected for that. If p, d or f levels of uranium form a band edge, spin–orbit coupling mixes them, which can brighten a weak or forbidden transition, though not one that parity forbids, and can shrink the spread between polarisations. r²SCAN+U misplaces the f levels of uranium, so the transitions from or to them are unreliable.", "Spin–orbit coupling, which is left out, splits a partly filled f shell, and may change the gap and this spectrum markedly.", "The onsets share the error of HSE06's gap. We have no test on such magnets, and in our tests on four magnetic dioxides of actinides HSE06 missed the measured gap by 0.3 eV on average.", "Coordinates of k are in the reciprocal axes of the conventional cell.", "The remaining notes are on the crystal's structure and ground state.", "The ground state's moments on uranium are the spins alone, without the orbital moments that spin–orbit coupling brings. The real moments on uranium, and their order, may be quite different, or they may vanish.", "In our tests on UO₂, CeO₂ and CeF₃, the gap in r²SCAN+U was about 1 to 3 eV too narrow (against the measured gaps in Chen and Kaltsoyannis, J. Phys. Chem. C 126, 11426, 2022; Lukens et al., Chemical Science, 2023; and Itoh et al., Journal of Luminescence, 2009).", "With spin–orbit coupling a gap in r²SCAN+U is usually too narrow, so it needn't be nearer the real one than the gap without.", "r²SCAN+U can choose the wrong magnetic order, or give one to a crystal that really has none."], "caution": "Some of these results are doubtful; see the notes after them.", "structure": {"cell": {"a": 12.861, "b": 7.704, "c": 7.764, "beta": 124.96}, "sites": [["K", "4i", 0.2395, 0, 0.7324], ["U", "2a", 0, 0, 0], ["Br", "8j", 0.0504, 0.2518, 0.2983], ["Cl", "4i", 0.2393, 0, 0.1397]], "relaxed_in": "r²SCAN+U (U = 1 eV on uranium)", "starting_structure": "a calculated one from the Alexandria database"}, "values": {"refractive_index_at_long_wavelengths": 1.73, "electronic_permittivity": 2.98, "refractive_index_at_589_nm": 1.76, "refractive_index_at_589_nm_by_polarisation": {"at 22° from a": 1.74, "along b": 1.77, "at 13° from c": 1.78}, "birefringence_at_long_wavelengths": 0.035, "birefringence_at_589_nm": 0.041, "abbe_number": 28, "onset_of_direct_absorption_at_1_per_μm_eV": 3.22, "onset_above_band_gap_eV": 0.18, "onset_of_direct_absorption_at_10_per_μm_eV": 4.45, "direct_absorption_at_589_nm_per_μm": 0, "efficiency_of_an_ideal_solar_cell_0.5_μm_thick_by_direct_absorption_percent": 0.6}, "ground_state": {"method": "r²SCAN+U", "program": "dft", "energy_above_hull_meV_per_atom": 16, "magnetic_order": "ferromagnetic", "kind_of_order_is_decided_in_this_method": false}, "notes_on_the_results": {"notes": ["Every transition is moved up by 1.27 eV, which makes the least direct gap 3.07 eV, as in HSE06. The band gap in HSE06 is 3.04 eV, and without phonons nothing is absorbed between the two.", "The transition across r²SCAN+U's least direct gap, at the zone-boundary point k = (1, 0, −0.5), is forbidden or nearly so: its Kane energy 2|p|²/m is under 0.01 eV. No transition at that point up to 3.0 eV higher has a mean Kane energy of 1 eV.", "Some polarisation reaches 1 per μm at 3.20 eV, but from 3.32 to 4.03 eV none does, and only at 4.28 eV do they all. The first polarisation lies along b and the last at 8° from a, 90° apart. In between, the strongest absorption falls back to 0.00 per μm, at 3.46 eV.", "Up to 10 eV, the mean ε₂, smoothed by 0.1 eV, has peaks of 0.65 at 4.5 eV, 2.2 at 5.6 eV, 3.1 at 7.4 eV and 3.1 at 7.9 eV.", "Sunlight (AM1.5G) offers 1.6 mA/cm² above the band gap of 3.04 eV, of which a film 500 nm thick on a mirror, with no reflection at its front, absorbs 0.2. With only the radiative loss of a perfect absorber with that gap, a film's efficiency would be 0.6%.", "A weaker band lies below the main absorption, and the onset at 1 per μm may be either's.", "The remaining notes are on the crystal's structure and ground state.", "The magnetic order is undecided, since the lowest states are too close to rank with confidence. The spins lie 7.5 Å or more apart and hardly couple, so they would be paramagnetic at all but the lowest temperatures.", "The gap depends on the order: in r²SCAN+U and on the same k-points, another state, with opposed spins and no net moment, has a gap that is 0.06 eV wider."]}, "run_times": {"this_property": ["HSE06 single point with band energies, 2 runs (9 atoms, 3×3×3 k-mesh, bands at 8 k-points, spin-polarised): 6.8 to 7.0 min each on 16 vCPUs (Intel Xeon).", "PBEsol+U single point, 2 runs (9 atoms, 2×2×2 k-mesh, spin-polarised): 15 to 18 s each on 4 vCPUs (Intel Xeon).", "PBEsol+U search for the lowest filling of the orbitals (9 atoms, 2×2×2 k-mesh, spin-polarised, light settings): 2.7 min on 4 vCPUs (Intel Xeon).", "r²SCAN+U single point with independent-particle optics, 2 runs (9 atoms, 128 k-points, spin-polarised): 20 s (1 k-point for the optics, 31 empty bands) and 3.0 min (67 empty bands, k·p interpolation between the k-points) on 16 vCPUs (AMD EPYC).", "Together these used 4.8 vCPU-hours."]}}